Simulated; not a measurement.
{"title": "On GaF₃(01-12) at its fivefold site, one Ga atom takes 2 Br in exchange for the surface's halide", "sort": "ligand exchange", "process": "A model of a step in thermal atomic layer etching. Materials and reagents are varied systematically, so this pair needn't be a known or workable etch.", "surface": "GaF₃(01-12) at its fivefold site. The reacting atom is one of the top Ga atoms, chosen for its low coordination. It starts with 5 F as neighbours, of which no F is terminal.", "notation": "Each energy is that of its equation's right side less the left, so it's negative where energy is released. What isn't in square brackets is a gas.", "series": [{"series": "On fluorides and fluorinated surfaces, a metal atom takes 2 Br in exchange for the surface's halide", "what_changes": "the surface", "here": "GaF₃(01-12) at its fivefold site"}, {"series": "On surfaces of GaF₃, a metal atom takes 2 Br in exchange for the surface's halide", "what_changes": "the face or the site", "here": "GaF₃(01-12) at its fivefold site"}, {"series": "On the fivefold site of the (01-12) face of a trifluoride of corner-sharing octahedra, a metal atom takes 2 Br in exchange for the surface's halide", "what_changes": "the compound", "here": "GaF₃"}, {"series": "On GaF₃(01-12) at its fivefold site, one Ga atom takes 2 of an anionic ligand in exchange for the surface's halide", "what_changes": "the ligand", "here": "Br"}, {"series": "On GaF₃(01-12) at its fivefold site, one Ga atom takes one Br after another", "what_changes": "their number", "here": 2}], "method": {"slab": "The slab was cut from the crystal, at r²SCAN+rVV10's lattice, as a stoichiometric and nonpolar one whose ending the learned potential PET-MAD chose. Both its sides were relaxed in r²SCAN+rVV10 before its lowest atoms were held. For this record DFT relaxed all but the 56 held atoms of the slab's 192 (Ga₄₈F₁₄₄), in a periodic cell of 14.21 by 14.21 Å at 86° (2.01 nm²) that is 30 Å high.", "dft": "Plane-wave PAW DFT in our DFT code, with a cutoff of 570 eV (around which the plane waves fade out), the Γ point alone, Gaussian smearing of 0.02 eV and a dipole correction. Each gas is one molecule in a box, at the same cutoff. Structures were converged on r²SCAN+rVV10's own forces, to 0.03 eV/Å unless a doubt says otherwise, by our optimiser, in which a learned potential only chooses the next point. Each energy is then a single point with a search for lower electronic states, magnetic ones included. The values in HSE06-D3(BJ), rev-vdW-DF2, RPBE and ωB97M-V are such single points on r²SCAN+rVV10's structures, and not those methods' own minima or saddles. RPBE has no dispersion term, so can put a state that dispersion binds, as it does a large adsorbed molecule, far too high.", "search": "Each changed surface was searched with the potential PET-MAD-S 1.6, learned from r²SCAN without spin, with D3(BJ) added, in 144 to 480 relaxations from random starts, short hot dynamics, ligands placed anew and hops of anions. Only forms in which every ligand is whole and bonded to the reacting atom, and no other metal atom has moved by over 1.6 Å, were counted. Those counts include a deeper search, from new starts and with more moves of anions, for the surface with 2 Br on its Ga atom and 2 F fewer and the surface without its Ga atom and 3 F. The vacancy was also searched without the limit on moves. More starts were then made from these states' forms and their relatives' (with other ligands, or more or fewer, on this slab or a like one), and most were first relaxed and ranked with a second learned potential. Such a start led DFT to the given form of [the surface without its Ga atom and 3 F, with its other metal atoms free to change sites]. This record's counts and times leave out that ranking, and the starts that weren't kept. Molecules' shapes and spins were searched with the learned potential OrbMol-v2. DFT relaxed the lowest one or few of each, and its own lowest is given. A lower form may exist.", "crystal": "The bulk crystal is GaF₃ in the space group R-3c, relaxed in r²SCAN+rVV10, with a 5×5×5 mesh of k-points."}, "known_errors": ["This sort missed our check against the temperatures at which chlorosilanes and TiCl₄ begin to etch fluoride powders, which tests only an order. Over 17 cases, the energy of an atom's whole removal from one flat face in r²SCAN+rVV10 put 28 of 38 like pairs (74%) in the measured order, where the mark was 75% and chance gives 50%. Those cases rest on seven slabs, and no other ligand or sort of surface was tested.", "A search with twice the effort and another seed led DFT to a form of one of the changed surfaces over 0.1 eV lower in 11 of 46 repeated cases (by up to 1.33 eV). Those repeats were made without any deeper search. On halides, slabs with 1.5 to 2.1 times the atoms changed 12 cases' energies by 0.076 eV on average (2.1% of their mean size), and by at most 0.22. VASP, on the same structures and where it found the same total moments, changed 26 cases' energies by 0.035 eV on average (1.3% of their mean size), and by at most 0.18. A finer k-mesh changed 24 cases' energies by 0.007 eV on average (0.2% of their mean size), and by at most 0.08.", "With two or more ligands on the atom, one search alone can miss a far lower form. ", "Molecules and crystals passed our check of the changes between like cases, against measured or tabulated enthalpies, which include the vibrations that these energies lack. r²SCAN+rVV10's mean errors, with their shares of the enthalpies' mean size, were 0.17 eV (5%) for 19 sublimations of halides, 0.10 eV (9%) for 13 gaseous dimers and adducts, 0.31 eV (33%) for 9 gas reactions that each exchange two to four F for Cl (half of it from InF₃ alone) and 0.33 eV (35%) for 4 reactions that form gaseous acetylacetonates. In the first two groups its values mostly lie above the enthalpies. On r²SCAN+rVV10's structures the four shares were 4, 8, 50 and 52% in HSE06-D3(BJ); 11, 10, 39 and 46% in rev-vdW-DF2; 43, 42, 41 and 53% in RPBE; 4, 5, 35 and 24% in ωB97M-V.", "Energies are electronic ones, extrapolated to no smearing, with no zero-point, thermal or entropy terms and no spin–orbit coupling. They hold for this slab and coverage, and the slab's size wasn't varied for this case.", "These are differences between minima. No barrier was calculated, nor any decomposition of the ligands, and each gas is the one written molecule, though some would condense or form larger ones."], "values": [{"quantity": "energy to take up the last ligand from its acid", "definition": "[the surface with 1 Br on its Ga atom and 1 F fewer] + HBr → [the surface with 2 Br on its Ga atom and 2 F fewer] + HF", "eV": {"r²SCAN+rVV10": 0.16, "HSE06-D3(BJ)": 0.12, "rev-vdW-DF2": 0.14, "RPBE": 0.56, "ωB97M-V": 0.17}, "agreement": "The 4 methods with dispersion agree on the sign, and span 0.05 eV, or 31% of r²SCAN+rVV10's value. RPBE, without dispersion, has the same sign as r²SCAN+rVV10."}, {"quantity": "energy for the atom to leave with its ligands", "definition": "[the surface with 2 Br on its Ga atom and 2 F fewer] → [the surface without its Ga atom and 3 F] + GaFBr₂", "eV": {"r²SCAN+rVV10": 3.75, "HSE06-D3(BJ)": 3.2, "rev-vdW-DF2": 2.79, "RPBE": 0.66, "ωB97M-V": 3.54}, "agreement": "The 4 methods with dispersion agree on the sign, and span 0.96 eV, or 26% of r²SCAN+rVV10's value. RPBE, without dispersion, has the same sign as r²SCAN+rVV10."}, {"quantity": "energy for the atom to leave as its plain halide", "definition": "[the starting surface] → [the surface without its Ga atom and 3 F] + GaF₃", "eV": {"r²SCAN+rVV10": 4.76, "HSE06-D3(BJ)": 4.23, "rev-vdW-DF2": 3.73, "RPBE": 2.28, "ωB97M-V": 4.55}, "agreement": "The 4 methods with dispersion agree on the sign, and span 1.03 eV, or 22% of r²SCAN+rVV10's value. RPBE, without dispersion, has the same sign as r²SCAN+rVV10."}, {"quantity": "energy of the whole removal from this site", "definition": "[the starting surface] + 2 HBr → [the surface without its Ga atom and 3 F] + GaFBr₂ + 2 HF", "eV": {"r²SCAN+rVV10": 3.67, "HSE06-D3(BJ)": 3.0, "rev-vdW-DF2": 2.67, "RPBE": 1.23, "ωB97M-V": 3.45}, "agreement": "The 4 methods with dispersion agree on the sign, and span 1.00 eV, or 27% of r²SCAN+rVV10's value. RPBE, without dispersion, has the same sign as r²SCAN+rVV10."}, {"quantity": "energy of the vacancy's healing", "definition": "[the surface without its Ga atom and 3 F] → [the surface without its Ga atom and 3 F, with its other metal atoms free to change sites]", "eV": {"r²SCAN+rVV10": -1.06, "HSE06-D3(BJ)": -1.05, "rev-vdW-DF2": -1.06, "RPBE": -1.36, "ωB97M-V": -1.1}, "agreement": "The 4 methods with dispersion agree on the sign, and span 0.05 eV, or 5% of r²SCAN+rVV10's value. RPBE, without dispersion, has the same sign as r²SCAN+rVV10."}, {"quantity": "energy of the whole removal from the bulk crystal", "definition": "[one Ga atom's share of the bulk crystal] + 2 HBr → GaFBr₂ + 2 HF", "eV": {"r²SCAN+rVV10": 1.84, "HSE06-D3(BJ)": 1.3, "rev-vdW-DF2": 1.16, "RPBE": 0.09, "ωB97M-V": 1.66}, "agreement": "The 4 methods with dispersion agree on the sign, and span 0.68 eV, or 37% of r²SCAN+rVV10's value. RPBE, without dispersion, has the same sign as r²SCAN+rVV10."}, {"quantity": "dimerisation energy of the product", "definition": "2 GaFBr₂ → (GaFBr₂)₂", "eV": {"r²SCAN+rVV10": -1.71, "HSE06-D3(BJ)": -1.55, "rev-vdW-DF2": -1.37, "RPBE": -0.95, "ωB97M-V": -1.64}, "agreement": "The 4 methods with dispersion agree on the sign, and span 0.34 eV, or 20% of r²SCAN+rVV10's value. RPBE, without dispersion, has the same sign as r²SCAN+rVV10."}, {"quantity": "energy to take up the last ligand from another reagent", "definition": "[the surface with 1 Br on its Ga atom and 1 F fewer] + SiBr₄ → [the surface with 2 Br on its Ga atom and 2 F fewer] + SiFBr₃", "eV": {"r²SCAN+rVV10": -0.39, "HSE06-D3(BJ)": -0.29, "rev-vdW-DF2": -0.34, "RPBE": 0.1, "ωB97M-V": -0.37}, "agreement": "The 4 methods with dispersion agree on the sign, and span 0.10 eV, or 26% of r²SCAN+rVV10's value. RPBE, without dispersion, has the opposite sign to r²SCAN+rVV10."}, {"quantity": "energy of the whole removal from this site by that reagent", "definition": "[the starting surface] + 2 SiBr₄ → [the surface without its Ga atom and 3 F] + GaFBr₂ + 2 SiFBr₃", "eV": {"r²SCAN+rVV10": 2.57, "HSE06-D3(BJ)": 2.19, "rev-vdW-DF2": 1.71, "RPBE": 0.32, "ωB97M-V": 2.38}, "agreement": "The 4 methods with dispersion agree on the sign, and span 0.86 eV, or 33% of r²SCAN+rVV10's value. RPBE, without dispersion, has the same sign as r²SCAN+rVV10."}], "notes": ["In the search for the surface with 1 Br on its Ga atom and 1 F fewer, the learned potential met a form 0.16 eV below its own lowest, in which a ligand was no longer bonded to the reacting atom, and which DFT didn't calculate. That form was passed over, so the state may be metastable.", "In the search for the surface with 2 Br on its Ga atom and 2 F fewer, the learned potential met a form 0.75 eV below its own lowest, in which a ligand was no longer bonded to the reacting atom, and which DFT didn't calculate. That form was passed over, so the state may be metastable.", "The energies of leaving and removal are to the vacancy at the atom's own site. Adding the energy of healing gives them once its neighbours have moved."], "states": {"about": "All of these are r²SCAN+rVV10's, unless a key names another method. An atom's number is its place in the cell, and a bonded neighbour is any atom within about 1.3 times the sum of the covalent radii. A slab's gap and edges are those of the whole thin slab at its k-points, surface states and underside included, so they aren't the material's own. Where a molecule has no bound empty level, its LUMO is a state of its box. The dipole is the whole cell's, and is positive where its positive end is on top. Numbers differ from state to state. Positions are those of the reacting atom, its ligands and their bonded neighbours, or of the atoms around a vacancy, with the vacuum along +z.", "each": [{"state": "the starting surface", "formula": "Ga₄₈F₁₄₄", "bonded_neighbours_Å": {"Ga44": "F173 1.83, F96 1.84, F172 1.84, F171 1.85, F175 1.85"}, "bonds_that_tie_it_to_the_surface_Å": {"Ga44": [1.83, 1.84, 1.84, 1.85, 1.85]}, "bader_charges_e": {"Ga44": 2.23}, "gap_eV": {"r²SCAN+rVV10": 4.49, "HSE06-D3(BJ)": 6.03}, "band_edges_from_the_vacuum_eV": {"r²SCAN+rVV10": {"highest_filled": -10.25, "lowest_empty": -5.76}, "HSE06-D3(BJ)": {"highest_filled": -11.43, "lowest_empty": -5.4}}, "dipole_e_Å": 0.0, "positions_Å": "Ga44 1.17 7.77 14.68; F96 -0.48 7.32 15.37; F171 2.97 8.10 14.45; F172 1.01 9.45 15.44; F173 0.60 8.18 12.99; F175 1.55 5.98 14.48"}, {"state": "the surface with 1 Br on its Ga atom and 1 F fewer", "formula": "Ga₄₈BrF₁₄₃", "other_starts_relaxed_by_dft_lie_higher_by_eV": [0.34, 0.36], "bonded_neighbours_Å": {"Ga44": "F171 1.87, F96 1.88, F174 1.88, F172 1.91, F181 1.92, Br192 2.66"}, "bonds_that_tie_it_to_the_surface_Å": {"Ga44": [1.87, 1.88, 1.88, 1.91, 1.92]}, "ligands'_bonds_to_metal_atoms_Å": ["Br: Br192–Ga44 2.66, Br192–Ga46 2.43"], "rise_from_its_starting_place_Å": 0.15, "bader_charges_e": {"Ga44": 2.14, "Br192": -0.43}, "gap_eV": {"r²SCAN+rVV10": 3.6, "HSE06-D3(BJ)": 4.59}, "dipole_e_Å": 0.38}, {"state": "the surface with 2 Br on its Ga atom and 2 F fewer", "formula": "Ga₄₈Br₂F₁₄₂", "other_starts_relaxed_by_dft_lie_higher_by_eV": [0.08, 0.23, 0.41], "bonded_neighbours_Å": {"Ga44": "F170 1.87, F173 1.88, F180 1.90, F171 1.92, Br192 2.56, Br191 2.68"}, "bonds_that_tie_it_to_the_surface_Å": {"Ga44": [1.87, 1.88, 1.9, 1.92]}, "ligands'_bonds_to_metal_atoms_Å": ["Br: Br191–Ga44 2.68, Br191–Ga46 2.45", "Br: Br192–Ga15 2.46, Br192–Ga44 2.56"], "rise_from_its_starting_place_Å": 0.25, "bader_charges_e": {"Ga44": 2.02, "Br191": -0.45, "Br192": -0.42, "sum over the ligands": -0.87}, "gap_eV": {"r²SCAN+rVV10": 3.61, "HSE06-D3(BJ)": 4.59}, "band_edges_from_the_vacuum_eV": {"r²SCAN+rVV10": {"highest_filled": -8.83, "lowest_empty": -5.22}, "HSE06-D3(BJ)": {"highest_filled": -9.44, "lowest_empty": -4.86}}, "dipole_e_Å": 0.69, "positions_Å": "Ga15 -2.73 7.75 15.00; Ga44 1.41 7.82 14.93; Ga46 4.73 7.73 15.02; F170 1.00 9.60 15.33; F171 0.66 8.05 13.18; F173 1.60 5.99 14.55; F180 3.08 8.19 14.10; Br191 3.20 7.96 16.92; Br192 -0.69 7.38 16.32"}, {"state": "HBr", "formula": "HBr", "bonded_neighbours_Å": {"H1": "Br2 1.42"}, "bader_charges_e": {"H1": 0.13, "Br2": -0.13}}, {"state": "HF", "formula": "HF", "bonded_neighbours_Å": {"H1": "F2 0.92"}, "bader_charges_e": {"H1": 0.72, "F2": -0.72}}, {"state": "the surface without its Ga atom and 3 F", "formula": "Ga₄₇F₁₄₁", "other_starts_relaxed_by_dft_lie_higher_by_eV": [0.08, 0.1, 0.12, 0.19], "bonded_neighbours_Å": {"F170": "Ga40 1.77", "F172": "Ga44 1.72", "F95": "Ga15 1.73", "Ga47": "F180 1.72, F158 1.84, F173 1.89, F166 1.92, F76 1.93", "Ga44": "F172 1.72, F168 1.85, F169 1.89, F98 1.91, F171 1.92", "Ga45": "F179 1.72, F140 1.83, F127 1.86, F148 1.94, F167 1.97", "Ga31": "F174 1.86, F138 1.87, F141 1.90, F139 1.91, F137 1.92, F140 1.94"}, "gap_eV": {"r²SCAN+rVV10": 4.33, "HSE06-D3(BJ)": 5.87}, "dipole_e_Å": 0.64, "positions_Å": "Ga31 8.52 7.81 14.83; Ga44 1.09 4.17 14.93; Ga45 5.00 7.67 15.12; Ga47 1.45 11.27 14.92; F95 12.64 7.85 16.36; F170 0.66 8.26 12.97; F172 1.39 5.84 15.25"}, {"state": "GaFBr₂", "formula": "GaBr₂F", "bonded_neighbours_Å": {"Ga1": "F2 1.73, Br4 2.23, Br3 2.23"}, "bader_charges_e": {"Ga1": 1.6, "F2": -0.7, "Br3": -0.45, "Br4": -0.45}, "homo_lumo_gap_eV": {"r²SCAN+rVV10": 5.08, "HSE06-D3(BJ)": 5.91}, "positions_Å": "Ga1 8.15 7.66 7.90; F2 8.40 9.36 7.74; Br3 6.86 6.66 6.38; Br4 9.14 6.63 9.62"}, {"state": "GaF₃", "formula": "GaF₃", "bonded_neighbours_Å": {"Ga1": "F4 1.72, F2 1.72, F3 1.72"}, "bader_charges_e": {"Ga1": 2.07, "F4": -0.69}}, {"state": "the surface without its Ga atom and 3 F, with its other metal atoms free to change sites", "formula": "Ga₄₇F₁₄₁", "other_starts_relaxed_by_dft_lie_higher_by_eV": [0.74, 0.94, 0.95, 1.15, 1.26], "bonded_neighbours_Å": {"F172": "Ga45 1.95, Ga44 1.96", "Ga45": "F95 1.85, F170 1.86, F169 1.90, F172 1.95, F97 1.98, F96 1.99", "F169": "Ga45 1.90, Ga47 1.97", "F170": "Ga45 1.86, Ga40 1.89", "F95": "Ga45 1.85, Ga15 1.92", "Ga15": "F174 1.71, F179 1.89, F99 1.90, F177 1.91, F95 1.92", "Ga31": "F139 1.72, F138 1.84, F137 1.90, F166 1.91, F127 2.01", "Ga16": "F102 1.85, F101 1.87, F100 1.89, F177 1.90, F99 1.91, F98 1.93"}, "gap_eV": {"r²SCAN+rVV10": 4.44, "HSE06-D3(BJ)": 5.98}, "dipole_e_Å": 0.3}, {"state": "(GaFBr₂)₂", "formula": "Ga₂Br₄F₂", "bonded_neighbours_Å": {"Ga1": "F6 1.91, F2 1.91, Br4 2.24, Br3 2.24", "Ga5": "F2 1.91, F6 1.91, Br8 2.24, Br7 2.24"}, "bader_charges_e": {"Ga1": 1.67, "Ga5": 1.67, "F6": -0.75, "Br8": -0.46}}, {"state": "SiBr₄", "formula": "SiBr₄", "bonded_neighbours_Å": {"Si1": "Br4 2.19, Br3 2.19, Br5 2.19, Br2 2.19"}, "bader_charges_e": {"Si1": 2.72, "Br5": -0.68}}, {"state": "SiFBr₃", "formula": "SiBr₃F", "bonded_neighbours_Å": {"Si1": "F2 1.58, Br3 2.18, Br4 2.18, Br5 2.18"}, "bader_charges_e": {"Si1": 2.94, "F2": -0.86, "Br5": -0.69}}]}, "run_times": ["r²SCAN+rVV10 relaxation in our DFT code, with the learned potential PET-MAD choosing the steps, 19 runs (188 to 192 atoms): 59 to 781 s each on 16 vCPUs (AMD EPYC, AMD EPYC 9755, Intel Xeon).", "r²SCAN+rVV10 single point in our DFT code, with a search for lower electronic states, 19 runs (188 to 192 atoms): 98 to 496 s each on 16 vCPUs (AMD EPYC, AMD EPYC 9755, Intel Xeon, Intel Xeon 6975P-C).", "search for low forms with the learned potential PET-MAD and D3(BJ), 7 runs (188 to 192 atoms): 2,361 to 4,671 s each on 16 vCPUs (AMD EPYC, Intel Xeon).", "search for low forms with the learned potential PET-MAD and D3(BJ) (192 atoms): 2,441 s on 32 vCPUs (Intel Xeon).", "rev-vdW-DF2 single point in our DFT code, with a search for lower electronic states, 5 runs (188 to 192 atoms): 71 to 248 s each on 16 vCPUs (AMD EPYC, AMD EPYC 9755, Intel Xeon, Intel Xeon 6975P-C).", "RPBE single point in our DFT code, with a search for lower electronic states, 5 runs (188 to 192 atoms): 50 to 176 s each on 16 vCPUs (AMD EPYC, AMD EPYC 9755).", "HSE06-D3(BJ) single point in our DFT code, with a search for lower electronic states, 2 runs (188 to 192 atoms): 20 to 21 s each on one H200.", "ωB97M-V single point in our DFT code, with a search for lower electronic states (192 atoms): 58 s on one H200.", "HSE06-D3(BJ) single point in our DFT code, with a search for lower electronic states (192 atoms): 1,673 s on 16 vCPUs (Intel Xeon).", "a run of our DFT code that needed more memory (192 atoms): 1,976 s on 16 vCPUs (AMD EPYC).", "ωB97M-V single point in our DFT code, with a search for lower electronic states, 4 runs (188 to 192 atoms): 56 to 64 s each on one H100.", "HSE06-D3(BJ) single point in our DFT code, with a search for lower electronic states, 2 runs (188 to 192 atoms): 21 s each on one H100.", "search for a molecule's low forms with the learned potential OrbMol-v2, 7 runs (2 to 7 atoms): 9 to 21 s each on 8 vCPUs (AMD EPYC, Intel Xeon).", "r²SCAN+rVV10 relaxation of a molecule in our DFT code, with the learned potential OrbMol-v2 choosing the steps, 7 runs (2 to 8 atoms): 12 to 38 s each on 16 vCPUs (AMD EPYC).", "r²SCAN+rVV10 single point of a molecule in our DFT code, with a search for lower electronic states, 6 runs (2 to 5 atoms): 29 to 72 s each on 8 vCPUs (AMD EPYC, AMD EPYC 9755).", "rev-vdW-DF2 single point of a molecule in our DFT code, with a search for lower electronic states, 6 runs (2 to 5 atoms): 18 to 44 s each on 8 vCPUs (AMD EPYC, AMD EPYC 9755).", "RPBE single point of a molecule in our DFT code, with a search for lower electronic states, 6 runs (2 to 5 atoms): 9 to 24 s each on 8 vCPUs (AMD EPYC, AMD EPYC 9755).", "HSE06-D3(BJ) single point of a molecule in our DFT code, with a search for lower electronic states, 3 runs (2 to 4 atoms): 19 to 23 s each on 8 vCPUs (AMD EPYC).", "ωB97M-V single point of a molecule in our DFT code, with a search for lower electronic states, 3 runs (2 to 4 atoms): 59 to 66 s each on 8 vCPUs (AMD EPYC).", "HSE06-D3(BJ) single point of a molecule in our DFT code, with a search for lower electronic states, 2 runs (4 to 8 atoms): 27 to 53 s each on 16 vCPUs (Intel Xeon).", "ωB97M-V single point of a molecule in our DFT code, with a search for lower electronic states, 2 runs (4 to 8 atoms): 68 to 107 s each on 16 vCPUs (AMD EPYC, Intel Xeon).", "r²SCAN+rVV10 single point of a molecule in our DFT code, with a search for lower electronic states (8 atoms): 37 s on 16 vCPUs (AMD EPYC).", "rev-vdW-DF2 single point of a molecule in our DFT code, with a search for lower electronic states (8 atoms): 32 s on 16 vCPUs (AMD EPYC).", "RPBE single point of a molecule in our DFT code, with a search for lower electronic states (8 atoms): 15 s on 16 vCPUs (AMD EPYC).", "HSE06-D3(BJ) single point of a molecule in our DFT code, with a search for lower electronic states, 2 runs (5 atoms): 11 s each on one H200.", "ωB97M-V single point of a molecule in our DFT code, with a search for lower electronic states (5 atoms): 17 s on one H100.", "ωB97M-V single point of a molecule in our DFT code, with a search for lower electronic states (5 atoms): 17 s on one H200.", "r²SCAN+rVV10 single point of the bulk crystal in our DFT code, with a search for lower electronic states (8 atoms): 5 s on 16 vCPUs (AMD EPYC).", "rev-vdW-DF2 single point of the bulk crystal in our DFT code, with a search for lower electronic states (8 atoms): 5 s on 16 vCPUs (AMD EPYC).", "RPBE single point of the bulk crystal in our DFT code, with a search for lower electronic states (8 atoms): 4 s on 16 vCPUs (AMD EPYC).", "HSE06-D3(BJ) single point of the bulk crystal in our DFT code, with a search for lower electronic states (8 atoms): 56 s on 16 vCPUs (AMD EPYC).", "ωB97M-V single point of the bulk crystal in our DFT code, with a search for lower electronic states (8 atoms): 18 s on one H200."]}